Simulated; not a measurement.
{"formula": "Na3N", "space_group": "P6/mmm", "property": "optical response and colour of a metal", "method": {"name": "r²SCAN", "program": "dft", "known_error": "In our tests on 21 metals, its reflectance near 633 nm missed the measured one by 4 percentage points in the median, but by 19 to 28 in copper, TiN and AuAl₂, and in an earlier test by 38 in VN."}, "notes": ["The spectrum is that of independent particles, without local fields or spin–orbit coupling. The free electrons' damping isn't calculated, but taken as 0.1 eV. The transitions between bands are smeared by 0.1 eV, and their lifetimes, which would smooth peaks and dips, are left out.", "A reflectance is a flat surface's at normal incidence, and the colour is that of its mirror reflection in daylight. They and ε are means over polarisations. The film is free-standing and has that mean ε, and the sunlight is AM1.5G. The sphere is far smaller than the wavelength, and a value for a range is a mean over photon energy. The dip is the lowest clear local minimum from 390 to 750 nm, and its place is only rough.", "The remaining notes are on the crystal's structure and ground state.", "A real form can lie above another if it is made at high pressure or temperature. DFT can also misrank two forms, as r²SCAN puts rutile above anatase, and hcp Co above bcc."], "caution": "Some of these results are doubtful; see the notes after them.", "values": {"unscreened_plasma_energy_of_free_electrons_eV": null, "polarisation_of_plasmon_and_onset": "none, as they are those of the mean ε", "lowest_plasmon_eV": null, "interband_onset_eV": null, "reflectance_percent": {"450 nm": 36, "550 nm": 22, "633 nm": 22, "650 nm": 22}, "permittivity_at_633_nm": {"ε1": 4.3, "ε2": 4.4}, "dip_in_reflectance": {"wavelength_nm": 530, "reflectance_percent": 22}, "interband_ε2": {"0.5 eV": 6.2, "0.75 eV": 5.8, "1 eV": 5.5, "1.25 eV": 5.1, "1.5 eV": 4.8, "2 eV": 4.3, "3 eV": 8.0, "5 eV": 1.4}, "colour_CIELAB": {"L*": 55, "a*": 10, "b*": -19, "C*": 22}, "sunlight_absorbed_by_an_opaque_piece_percent": 74, "daylight_through_a_10_nm_film_percent": 63, "width_of_hyperbolic_range_eV": 0.0, "absorption_of_a_small_sphere_in_water_um2_per_um3": {"400 to 700 nm": 17, "700 to 1350 nm": 7.0}, "mean_interband_ε2_from_800_to_2500_nm": 5.4}, "structure": {"cell": {"a": 4.407, "c": 4.726}, "sites": [["Na", "1a", 0, 0, 0], ["Na", "2d", "1/3", "2/3", 0.5], ["N", "1b", 0, 0, 0.5]], "relaxed_in": "r²SCAN", "starting_structure": "a calculated one from the Materials Project"}, "ground_state": {"method": "r²SCAN", "program": "dft", "energy_above_hull_meV_per_atom": 262, "magnetic_order": "none"}, "notes_on_the_results": {"notes": ["In this method it is a semimetal, whose few free carriers depend on how the Fermi level is smeared. Their plasma energy comes out about 0.4 eV, which is too rough to count as a value, and the plasmon gets none either.", "Up to 8 eV, the mean ε₂ of the transitions between bands has local peaks of 11 at 2.8 eV and 1.6 at 6.5 eV. It is already over 1 at 0.3 eV, the lowest energy that is looked at, so no onset is given.", "At 633 nm, depending on the polarisation, it reflects 20% across c and 28% along c, a contrast of 8 points.", "Between 0.5 and 5 eV, a small sphere of it in water absorbs with its most prominent peak at 4.14 eV, where its cross-section for each volume is 85 μm² per μm³ and ε is −2.1 + 1.8i for the polarisation that absorbs most. The sphere's plasmon needs ε₁ near −3.5 and a small ε₂.", "From 3.32 eV to 4.61 eV, ε₁ is negative for one polarisation and positive for another, and that is the widest of several such stretches. But to count as hyperbolic it has to be larger in size than ε₂ in both, and no such range is 0.05 eV wide. Within that stretch it comes nearest at 3.68 eV, where ε is 1.0 + 3.3i across c and −2.2 + 3.0i along c.", "The remaining notes are on the crystal's structure and ground state.", "Another structure of this formula, a measured one (COD 4308277) in space group Pm-3m, lies 14 meV per atom below the crystal.", "The ground state's bands, in r²SCAN, touch or overlap only slightly, and that functional can close a real gap."]}, "run_times": {"this_property": ["r²SCAN single point with independent-particle optics (4 atoms, 900 k-points, 41 bands, k·p interpolation between the k-points): 29 s on 4 vCPUs (Intel Xeon)."]}}